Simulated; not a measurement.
{"property": "core-level binding energies and their shifts (XPS)", "surface": "bare Mo(110)", "species": "What this step leaves on the surface.", "step": "Dissociative adsorption, on bare Mo(110): Pt(MeCp)Me₃ dissociates at its bond to Me", "equation": "Pt(MeCp)Me₃ → Pt(MeCp)Me₂* + Me*", "notation": "A star marks what is bound to the surface. MeCp is methylcyclopentadienyl and Me is methyl.", "molecules": ["Pt(MeCp)Me₃, trimethyl(methylcyclopentadienyl)platinum"], "structure_from": "r²SCAN+rVV10 in our DFT code relaxed it, after a search with a learned potential. Nothing here shows that the step occurs, and the product may have lower forms.", "series": ["Core levels after a step on several surfaces: Pt(MeCp)Me₃ dissociates at its bond to Me, changing the surface"], "slab": "The slab was cut from the bulk crystal, with 4 atomic layers. The lowest 2 are held at the bulk's places. Here its cell has 64 Mo, Pt, 9 C and 16 H in all, on 1.12 nm², which makes 0.89 of the added species per nm².", "definition": "A binding energy is the energy that takes one electron out of that atom's core shell, with the other electrons relaxed and the nuclei held, as in the main line of an X-ray photoelectron spectrum (XPS). It counts from the Fermi level. For a shift from a gas, the clean face's work function is added. A shift is this line less the other, so that a positive one is a higher binding energy. Its initial-state part is the change in the depth of the shell's Kohn–Sham level without a hole, and its final-state part is the rest, which is negative where the hole is better screened. Satellites, multiplets and vibrations are left out.", "method": "Plane-wave PAW DFT in VASP 6.6.1, in r²SCAN, RPBE and PBEsol, all on that one structure, with a cutoff of 450 eV, real-space projectors, Gaussian smearing of 0.15 eV, a Γ-centred 3×3 mesh, and the Coulomb kernel cut off across the vacuum. The PAW files are Mo_sv, Pt, C and H. Each energy is the difference of two self-consistent total energies, with and without the hole (ΔSCF). The hole is spherical and has no spin, and the rest of the core is frozen. The runs have no spin. The electron goes to the Fermi level. Our own classical correction, for a charge and its mirror image with the calculated dipole, takes out the repulsion of the hole's periodic images. Charges are Bader's, from critic2, and count the hole's own. They're only a rough guide to a shift, since a hole makes its atom's basin swell, and the border between two atoms of one element moves easily. So a species' gain of Bader electrons overstates what the hole draws from the slab, most of all where its atom is bonded to the surface. A bond here is a distance within about 0.4 Å of the sum of two covalent radii.", "scale": "The calculation gives only differences, so each functional is made to match one measured line of each element, which no shift depends on: Pt 4f7/2 at 71.07 eV from the Fermi level in platinum (as given by NIST Technical Note 1289); C 1s at 290.84 eV in CH4 gas (as given by Wang and Chong, 2025); Mo 3d5/2 at 227.9 eV from the Fermi level in molybdenum (as given by the X-Ray Data Booklet).", "known_errors": "Our lab check was on faces of metals, clean and with atoms or small molecules. r²SCAN missed 19 measured shifts of the substrate's own top atoms by 0.07 eV on average, or 20% of their mean size (RPBE by 0.06 eV and PBEsol by 0.06 eV), and by 0.1 at most, and had the right sign in 15 of the 15 of 0.2 eV or more. It missed 34 binding energies by 0.20 eV on average, or 0.05% (RPBE by 0.26 eV and PBEsol by 0.27 eV), and by 0.7 at most. In a change of those from one species or surface to another it missed by 0.29 eV, or 23% of the changes' mean size. That met our own marks. It had no case like this one, with such a species on this sort of substrate, so these values' errors may be larger. A transition metal's own line in a compound is less sure: r²SCAN missed 6 measured shifts of Ti, Cr, Fe and Co between gases by 0.45 eV on average, or 18% (HSE06 by 0.30 eV). The scale of Pt is set in a metallic crystal, and carries over to other materials less well. On such scales r²SCAN's binding energies of gases were off from measurements by -0.1 to +0.1 eV for Sn, -1.2 to -0.3 eV for Ti, -1.1 to -0.3 eV for Cr, +0.3 to +0.4 eV for Fe and +0.2 to +0.9 eV for Co (at most 0.3%), and no other element was tested. A distance between such a line and another element's has that error too, and shifts between like compounds should be surer. On the molecules by which we chose the PAW files, r²SCAN's shifts differed on average from those of all-electron PySCF, whose whole core relaxes, by 0.03 eV for Pt (2%; 3 molecules; 0.05 eV in the final-state part alone), 0.05 eV for C (1%; 10 molecules; 0.03 eV in the final-state part alone) and 0.17 eV for Mo (3%; 4 molecules; 0.04 eV in the final-state part alone). In tests on Al, Cu or Ru, a line moved by 0.02 eV on average and 0.07 at most with the holes twice as far apart, at the same coverage (6 holes, in PBEsol); by 0.01 eV on average and 0.02 at most with a finer k-mesh (6 holes, in PBEsol); by 0.04 eV on average and 0.14 at most with a cutoff of 600 eV and exact projectors (6 holes, in r²SCAN). At the top of a tall species the holes' distance moved one by 0.11 eV. No thicker slab of a metal was tested. No shift of a surface species from a free molecule was checked against measurements, and such a one also has the error of the face's vacuum level. The lines are for this coverage, and include the field of the species in the other cells. In three PBEsol tests outside metals, a quarter of the coverage moved a line by 0.14 to 0.37 eV, or 14 to 27% of the species' change to the vacuum level. A line also depends on its structure: bonds 0.02 Å shorter moved one molecule's Hf 4f by 0.22 eV.", "doubts_on_the_structure": ["Each line's atom is described by its bonds in the structure that was used."], "not_calculated": "The lines of 3 further sorts of atom in or beside the species.", "substrate": {"about": "Its own lines are of a hole in a supercell of 64 atoms of the bulk crystal, at the slab's calculated lattice. The scales' crystals have lattices of their own, so even a pure metal's line can differ a little from the one that sets its scale.", "binding_energy_eV": {"Mo 3d5/2": {"r²SCAN": 227.9, "RPBE": 227.9, "PBEsol": 227.9}}, "clean_face's_work_function_eV": {"r²SCAN": 4.63, "RPBE": 4.45, "PBEsol": 4.74}, "work_function_with_the_species_in_r²SCAN_eV": 3.76}, "lines": [{"line": "Pt 4f7/2", "atom": "Pt1", "which_is": "Pt in C8H13Pt, bonded to 3 C, and to 3 Mo of the surface", "atoms_like_it_with_itself": 1, "bond_lengths_ang": {"C": [2.1, 2.11, 2.14], "surface Mo": [2.64, 2.68, 2.74]}, "height_over_the_clean_face's_outermost_heavy_atom_ang": 2.2, "binding_energy_eV": {"r²SCAN": 72.25, "RPBE": 72.09, "PBEsol": 72.02}, "shifts": [{"from": "free Pt(MeCp)Me3's Pt bonded to 8 C", "eV": {"r²SCAN": -2.11, "RPBE": -2.19, "PBEsol": -1.94}, "initial-state_part_in_r²SCAN_eV": 0.59, "final-state_part_in_r²SCAN_eV": -2.7}], "in_r²SCAN": {"bader_charge_without_and_with_the_hole_e": [-0.17, -0.1], "species'_gain_of_bader_electrons_with_the_hole": 0.84, "correction_for_the_hole's_images_already_included_eV": 0.0}}, {"line": "C 1s", "atom": "C2", "which_is": "C in CH3, bonded to 3 H, and to 3 Mo of the surface", "atoms_like_it_with_itself": 1, "bond_lengths_ang": {"H": [1.1, 1.13, 1.13], "surface Mo": [2.34, 2.39, 2.39]}, "height_over_the_clean_face's_outermost_heavy_atom_ang": 1.8, "binding_energy_eV": {"r²SCAN": 284.12, "RPBE": 284.16, "PBEsol": 284.22}, "shifts": [{"from": "free Pt(MeCp)Me3's C bonded to 3 H and Pt", "eV": {"r²SCAN": -0.53, "RPBE": -0.65, "PBEsol": -0.43}, "initial-state_part_in_r²SCAN_eV": 1.97, "final-state_part_in_r²SCAN_eV": -2.5}], "in_r²SCAN": {"bader_charge_without_and_with_the_hole_e": [-0.62, -1.29], "species'_gain_of_bader_electrons_with_the_hole": 0.7, "correction_for_the_hole's_images_already_included_eV": 0.0}}, {"line": "C 1s", "atom": "C3", "which_is": "C in C8H13Pt, bonded to H and 2 C, and to 3 Mo of the surface", "atoms_like_it_with_itself": 2, "bond_lengths_ang": {"H": [1.1], "C": [1.5, 1.54], "surface Mo": [2.38, 2.38, 2.6]}, "height_over_the_clean_face's_outermost_heavy_atom_ang": 1.9, "binding_energy_eV": {"r²SCAN": 284.28, "RPBE": 284.37, "PBEsol": 284.51}, "shifts": [{"from": "free Pt(MeCp)Me3's C bonded to H, 2 C and Pt (the mean of 2 such atoms, at 289.99 eV in r²SCAN)", "eV": {"r²SCAN": -1.07, "RPBE": -1.12, "PBEsol": -0.87}, "initial-state_part_in_r²SCAN_eV": 1.46, "final-state_part_in_r²SCAN_eV": -2.53}], "in_r²SCAN": {"bader_charge_without_and_with_the_hole_e": [-0.43, -1.18], "species'_gain_of_bader_electrons_with_the_hole": 0.84, "range_of_the_like_atoms'_initial-state_shifts_from_this_one_eV": [0.0, 0.16], "correction_for_the_hole's_images_already_included_eV": 0.0}}, {"line": "C 1s", "atom": "C4", "which_is": "C in C8H13Pt, bonded to H and 2 C, and to 2 Mo of the surface", "atoms_like_it_with_itself": 1, "bond_lengths_ang": {"H": [1.09], "C": [1.5, 1.53], "surface Mo": [2.26, 2.41]}, "height_over_the_clean_face's_outermost_heavy_atom_ang": 2.0, "binding_energy_eV": {"r²SCAN": 284.11, "RPBE": 284.19, "PBEsol": 284.31}, "shifts": [{"from": "free Pt(MeCp)Me3's C bonded to H, 2 C and Pt (the mean of 2 such atoms, at 289.99 eV in r²SCAN)", "eV": {"r²SCAN": -1.25, "RPBE": -1.3, "PBEsol": -1.06}, "initial-state_part_in_r²SCAN_eV": 1.23, "final-state_part_in_r²SCAN_eV": -2.48}], "in_r²SCAN": {"bader_charge_without_and_with_the_hole_e": [-0.34, -1.16], "species'_gain_of_bader_electrons_with_the_hole": 0.85, "correction_for_the_hole's_images_already_included_eV": 0.0}}, {"line": "C 1s", "atom": "C5", "which_is": "C in C8H13Pt, bonded to 3 C, and to Mo of the surface", "atoms_like_it_with_itself": 1, "bond_lengths_ang": {"C": [1.5, 1.5, 1.5], "surface Mo": [2.09]}, "height_over_the_clean_face's_outermost_heavy_atom_ang": 2.2, "binding_energy_eV": {"r²SCAN": 284.0, "RPBE": 284.04, "PBEsol": 284.2}, "shifts": [{"from": "free Pt(MeCp)Me3's C bonded to 3 C and Pt", "eV": {"r²SCAN": -1.91, "RPBE": -1.96, "PBEsol": -1.74}, "initial-state_part_in_r²SCAN_eV": 0.67, "final-state_part_in_r²SCAN_eV": -2.58}], "in_r²SCAN": {"bader_charge_without_and_with_the_hole_e": [-0.2, -1.11], "species'_gain_of_bader_electrons_with_the_hole": 0.92, "correction_for_the_hole's_images_already_included_eV": 0.0}}, {"line": "C 1s", "atom": "C6", "which_is": "C in C8H13Pt, bonded to 3 H and Pt, and to 2 Mo of the surface", "atoms_like_it_with_itself": 1, "bond_lengths_ang": {"H": [1.09, 1.1, 1.16], "Pt": [2.1], "surface Mo": [2.67, 2.67]}, "height_over_the_clean_face's_outermost_heavy_atom_ang": 2.3, "binding_energy_eV": {"r²SCAN": 283.89, "RPBE": 283.94, "PBEsol": 284.01}, "shifts": [{"from": "free Pt(MeCp)Me3's C bonded to 3 H and Pt", "eV": {"r²SCAN": -0.76, "RPBE": -0.88, "PBEsol": -0.64}, "initial-state_part_in_r²SCAN_eV": 1.83, "final-state_part_in_r²SCAN_eV": -2.59}], "in_r²SCAN": {"bader_charge_without_and_with_the_hole_e": [-0.33, -1.11], "species'_gain_of_bader_electrons_with_the_hole": 0.68, "correction_for_the_hole's_images_already_included_eV": 0.0}}, {"line": "C 1s", "atom": "C7", "which_is": "C in C8H13Pt, bonded to H, 2 C and Pt, and to Mo of the surface", "atoms_like_it_with_itself": 1, "bond_lengths_ang": {"H": [1.09], "C": [1.54, 1.57], "Pt": [2.14], "surface Mo": [2.21]}, "height_over_the_clean_face's_outermost_heavy_atom_ang": 2.4, "binding_energy_eV": {"r²SCAN": 284.31, "RPBE": 284.38, "PBEsol": 284.52}, "shifts": [{"from": "free Pt(MeCp)Me3's C bonded to H, 2 C and Pt (the mean of 2 such atoms, at 290.23 eV in r²SCAN, which lie from 290.20 to 290.27)", "eV": {"r²SCAN": -1.29, "RPBE": -1.34, "PBEsol": -1.09}, "initial-state_part_in_r²SCAN_eV": 1.18, "final-state_part_in_r²SCAN_eV": -2.47}], "in_r²SCAN": {"bader_charge_without_and_with_the_hole_e": [-0.28, -1.04], "species'_gain_of_bader_electrons_with_the_hole": 0.85, "correction_for_the_hole's_images_already_included_eV": 0.0}}, {"line": "C 1s", "atom": "C8", "which_is": "C in C8H13Pt, bonded to 3 H and Pt", "atoms_like_it_with_itself": 1, "bond_lengths_ang": {"H": [1.09, 1.09, 1.1], "Pt": [2.11]}, "height_over_the_clean_face's_outermost_heavy_atom_ang": 4.2, "doubt": "The hole draws much of an electron from the slab, although it lies over 4 Å above the surface. That state may be weak in a spectrum, whose main line would then lie higher.", "binding_energy_eV": {"r²SCAN": 283.43, "RPBE": 283.51, "PBEsol": 283.57}, "shifts": [{"from": "free Pt(MeCp)Me3's C bonded to 3 H and Pt", "eV": {"r²SCAN": -1.22, "RPBE": -1.3, "PBEsol": -1.07}, "initial-state_part_in_r²SCAN_eV": 0.86, "final-state_part_in_r²SCAN_eV": -2.08}], "in_r²SCAN": {"bader_charge_without_and_with_the_hole_e": [-0.14, -1.09], "species'_gain_of_bader_electrons_with_the_hole": 0.87, "correction_for_the_hole's_images_already_included_eV": -0.08}}, {"line": "Mo 3d5/2", "atom": "Mo9", "which_is": "surface Mo bonded to 10 Mo, and to 3 C and Pt of the species", "atoms_like_it_with_itself": 1, "bond_lengths_ang": {"Mo": "2.74 to 3.20", "species C": [2.21, 2.38, 2.39], "species Pt": [2.74]}, "height_over_the_clean_face's_outermost_heavy_atom_ang": 0.2, "binding_energy_eV": {"r²SCAN": 228.2, "RPBE": 228.16, "PBEsol": 228.16}, "shifts": [{"from": "the substrate's own line", "eV": {"r²SCAN": 0.3, "RPBE": 0.27, "PBEsol": 0.27}, "initial-state_part_in_r²SCAN_eV": 0.39, "final-state_part_in_r²SCAN_eV": -0.09}], "in_r²SCAN": {"bader_charge_without_and_with_the_hole_e": [0.48, 0.01], "correction_for_the_hole's_images_already_included_eV": 0.0}}, {"line": "Mo 3d5/2", "atom": "Mo10", "which_is": "surface Mo bonded to 10 Mo, and to 3 C of the species", "atoms_like_it_with_itself": 1, "bond_lengths_ang": {"Mo": "2.65 to 3.22", "species C": [2.09, 2.38, 2.41]}, "height_over_the_clean_face's_outermost_heavy_atom_ang": 0.2, "binding_energy_eV": {"r²SCAN": 227.87, "RPBE": 227.85, "PBEsol": 227.84}, "shifts": [{"from": "the substrate's own line", "eV": {"r²SCAN": -0.03, "RPBE": -0.05, "PBEsol": -0.05}, "initial-state_part_in_r²SCAN_eV": 0.04, "final-state_part_in_r²SCAN_eV": -0.07}], "in_r²SCAN": {"bader_charge_without_and_with_the_hole_e": [0.4, -0.08], "correction_for_the_hole's_images_already_included_eV": 0.0}}, {"line": "Mo 3d5/2", "atom": "Mo11", "which_is": "surface Mo bonded to H and 10 Mo, and to C of the species", "atoms_like_it_with_itself": 2, "bond_lengths_ang": {"H": [2.14], "Mo": "2.65 to 3.18", "species C": [2.39]}, "height_over_the_clean_face's_outermost_heavy_atom_ang": 0.0, "binding_energy_eV": {"r²SCAN": 227.77, "RPBE": 227.75, "PBEsol": 227.76}, "shifts": [{"from": "the substrate's own line", "eV": {"r²SCAN": -0.13, "RPBE": -0.14, "PBEsol": -0.14}, "initial-state_part_in_r²SCAN_eV": -0.02, "final-state_part_in_r²SCAN_eV": -0.11}], "in_r²SCAN": {"bader_charge_without_and_with_the_hole_e": [0.16, -0.28], "correction_for_the_hole's_images_already_included_eV": 0.0}}, {"line": "Mo 3d5/2", "atom": "Mo12", "which_is": "surface Mo bonded to 10 Mo, and to C and Pt of the species", "atoms_like_it_with_itself": 2, "bond_lengths_ang": {"Mo": "2.64 to 3.17", "species C": [2.34], "species Pt": [2.68]}, "height_over_the_clean_face's_outermost_heavy_atom_ang": 0.1, "binding_energy_eV": {"r²SCAN": 227.88, "RPBE": 227.87, "PBEsol": 227.87}, "shifts": [{"from": "the substrate's own line", "eV": {"r²SCAN": -0.02, "RPBE": -0.03, "PBEsol": -0.03}, "initial-state_part_in_r²SCAN_eV": 0.05, "final-state_part_in_r²SCAN_eV": -0.07}], "in_r²SCAN": {"bader_charge_without_and_with_the_hole_e": [0.38, -0.08], "correction_for_the_hole's_images_already_included_eV": 0.0}}], "agreement_of_the_functionals": {"shifts_whose_sign_they_agree_on": 10, "shifts_whose_sign_they_disagree_on": 0, "other_shifts_within_0.1_eV_of_zero_in_one_or_more": 2, "their_mean_span": "0.17 eV, or 19% of the shifts' mean size"}, "clean_face's_top_atoms'_binding_energies_in_r²SCAN_eV": ["Mo bonded to 10 Mo, 0.0 Å deep: 227.71", "Mo bonded to 14 Mo, 2.1 Å deep: 228.03"], "structure": {"about": "In Å, with z along the outward normal. The atoms with lines are numbered, and the rest of the species and the slab's nearest atoms follow.", "cell_ang": [[10.891, 0.0, 0.0], [-3.63, 10.268, 0.0], [0.0, 0.0, 22.0]], "atoms": ["Pt1 0.00 0.00 0.00", "C2 2.81 -1.67 -0.39", "C3 -0.69 2.92 -0.27", "C4 1.18 4.35 -0.16", "C5 -0.30 4.33 0.08", "C6 -0.72 -1.97 0.16", "C7 0.49 2.07 0.21", "C8 0.37 -0.22 2.07", "Mo9 0.51 1.81 -1.99", "Mo10 -0.37 4.52 -2.00", "Mo11 2.37 -3.25 -2.13", "Mo12 1.50 -0.74 -2.09", "C -0.90 4.99 1.28", "C 1.72 2.92 -0.26", "H 1.73 5.09 0.41", "H -0.68 4.42 2.19", "H -1.99 5.06 1.18", "H -0.51 6.00 1.41", "H -1.67 2.60 0.14", "H 0.54 2.09 1.30", "H 2.62 2.68 0.32", "H 2.81 -2.76 -0.09", "H 2.13 -1.19 0.33", "H 3.83 -1.31 -0.08", "H -0.49 0.19 2.59", "H 1.27 0.34 2.35", "H 0.49 -1.27 2.36", "H -1.33 -2.09 1.06", "H -1.50 -2.36 -0.60", "H 0.12 -2.68 0.23", "Mo -0.37 -3.30 -2.12", "Mo 4.14 -0.72 -2.13", "Mo -1.36 -0.77 -2.13", "Mo 2.33 4.37 -2.11", "Mo -2.23 1.91 -2.11", "Mo 7.74 -3.34 -2.22", "Mo 3.24 1.88 -2.12", "Mo 3.24 -2.00 -4.32", "Mo 2.33 0.57 -4.26", "Mo 0.54 -2.01 -4.27", "Mo 1.45 -4.60 -4.30", "Mo 5.10 -3.29 -2.23", "Mo -0.39 0.55 -4.26", "Mo 0.54 5.70 -4.33", "Mo -3.15 4.46 -2.18", "Mo 1.42 3.14 -4.29", "Mo -1.27 3.10 -4.27", "Mo -4.02 -0.71 -2.17"]}, "run_times": ["the ground state of a slab in VASP, in PBEsol and then RPBE and then r²SCAN (90 atoms): 2,136 s on 16 vCPUs (AMD EPYC).", "a core hole of a slab in VASP, in PBEsol and then RPBE and then r²SCAN, 12 runs (90 atoms): 2,300 to 4,022 s each on 16 vCPUs (AMD EPYC, Intel Xeon)."]}